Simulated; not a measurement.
{"material": "Mg₀.₃₇₅Zn₀.₆₂₅O/Cd₀.₀₆₂₅Zn₀.₉₃₇₅O on ZnO(0001)", "family": "junctions of wurtzite nitrides and oxides", "design": {"substrate": "ZnO", "face": "0001", "first": "Mg0.375Zn0.625O", "second": "Cd0.0625Zn0.9375O"}, "junction": "Mg₀.₃₇₅Zn₀.₆₂₅O/Cd₀.₀₆₂₅Zn₀.₉₃₇₅O on ZnO(0001)", "substrate": "ZnO", "face": "0001", "method": "VASP. Each layer is strained to the substrate's lattice and relaxed in r²SCAN+rVV10. Its band edges are HSE06's, plus the shift that spin–orbit coupling gives the valence edge in r²SCAN. A superlattice of the two, relaxed in r²SCAN, lines them up. An alloy's conduction edge is the centre of its lowest unfolded valley.", "check_against_measurements": {"summary": "Against ten measured wurtzite junctions, all with GaN or ZnO as one side, changes in the barrier for holes were worse than predicting none. That comes from ScAlN on GaN, which missed a second-hand value (Jin et al., 2020, as quoted by Lonergan et al., 2026) by 0.79 eV. Our DFT code gives the same barrier within 0.01, and the cause is unchecked. Scandium was left out of these rules after that was seen. The other nine missed by 0.07 on average, where their measured barriers average only 0.11 and none is over 0.25, so they miss the bar too. Of four barriers for electrons, two came out at about half the measured value, and one at over twice it. Larger barriers are unchecked, and the gaps weren't scored.", "properties": {"barrier for electrons": {"bar": "missed, with only four measured junctions against the six needed, which were 0.18 eV off on barriers that average 0.33", "least_change_taken_as_resolved": "0.35 eV"}, "barrier for holes": {"bar": "missed, with an error in a change of 0.25 eV, or 0.09 without one junction with scandium, where predicting no change has 0.17 and the bar is half of that", "least_change_taken_as_resolved": "0.35 eV"}}, "failed": {"barrier for holes, counting one junction with scandium, which was then left out of the family": "an error in a change of 0.25 eV, against a bar of 0.09 and 0.17 for predicting no change"}}, "limits": "The atoms are at rest and the interfaces abrupt. Each layer is taken as coherent and uniform, whether or not it could be grown so. This method's gaps are mostly too small, by up to about 0.3 eV in cubic III–V compounds, 0.5 in cubic II–VI ones and 0.9 in ZnO, so it can close a narrow gap that is really open. On this polar face the layers' polarisation gives them fields. The barriers are the steps at the interfaces, without those. An alloy's small cell can split its top valence bands without any strain, which lifts its valence edge. The small cell also mixes the valleys, so the conduction edge can lie 0.3 eV above the cell's lowest level, and is then uncertain by about 0.1. The line-up is the mean over two cuts of the alloy's cell, of which the first is shown.", "definition": "A barrier is the step in energy that a carrier meets in passing from the first layer into the second, as the mean of the superlattice's two interfaces. For electrons it is the second layer's conduction edge less the first's, and for holes the first layer's valence edge less the second's.", "barriers_eV": {"HSE06": {"electrons": -0.67, "holes": -0.376}, "HSE06 with spin–orbit coupling": {"electrons": -0.67, "holes": -0.386}}, "alignment_as_calculated": "of type I, with both carriers in the second layer", "fields_along_0001_in_the_superlattices_layers_MV_per_cm": [2.3, -2.0], "first_layer": {"material": "Mg0.375Zn0.625O", "cell": "one special quasirandom structure of 32 atoms", "unstrained_a_by_Vegards_law_A": 3.231, "mean_strain_in_plane_percent": -0.09, "strain_along_growth_axis_percent": -0.45, "mean_tensile_stress_in_plane_GPa": -1.0, "mean_bond_lengths_A": {"Mg–O": 1.957, "Zn–O": 1.972}, "band_gap_eV": {"HSE06": 3.35, "HSE06 with spin–orbit coupling": 3.341}, "HSE06_valleys_above_conduction_edge_eV": {"Γ": [0.0], "U": [4.44, 4.43, 4.43], "M": [5.12, 5.12, 5.11], "K": [5.94]}, "r2SCAN_splitting_of_top_two_valence_bands_by_strain_and_the_cells_low_symmetry_eV": 0.037, "structure_before_relaxing": {"cell_A": [[6.456, 0.0, 0.0], [-3.228, 5.591, 0.0], [0.0, 0.0, 10.422]], "symbols": ["Mg", "O", "Zn", "O", "Zn", "O", "Mg", "O", "Zn", "O", "Mg", "O", "Zn", "O", "Zn", "O", "Zn", "O", "Zn", "O", "Zn", "O", "Mg", "O", "Zn", "O", "Zn", "O", "Mg", "O", "Mg", "O"], "positions_A": [[0.0, 1.864, 1.303], [0.0, 1.864, 3.257], [1.614, 0.932, 3.908], [1.614, 0.932, 0.651], [0.0, 1.864, 6.514], [0.0, 1.864, 8.468], [1.614, 0.932, 9.119], [1.614, 0.932, 5.862], [-1.614, 4.659, 1.303], [-1.614, 4.659, 3.257], [0.0, 3.727, 3.908], [0.0, 3.727, 0.651], [-1.614, 4.659, 6.514], [-1.614, 4.659, 8.468], [0.0, 3.727, 9.119], [0.0, 3.727, 5.862], [3.228, 1.864, 1.303], [3.228, 1.864, 3.257], [4.842, 0.932, 3.908], [4.842, 0.932, 0.651], [3.228, 1.864, 6.514], [3.228, 1.864, 8.468], [4.842, 0.932, 9.119], [4.842, 0.932, 5.862], [1.614, 4.659, 1.303], [1.614, 4.659, 3.257], [3.228, 3.727, 3.908], [3.228, 3.727, 0.651], [1.614, 4.659, 6.514], [1.614, 4.659, 8.468], [3.228, 3.727, 9.119], [3.228, 3.727, 5.862]]}, "structure_after_relaxing": {"cell_A": [[6.456, 0.0, 0.0], [-3.228, 5.591, 0.0], [0.0, 0.0, 10.369]], "symbols": ["Mg", "O", "Zn", "O", "Zn", "O", "Mg", "O", "Zn", "O", "Mg", "O", "Zn", "O", "Zn", "O", "Zn", "O", "Zn", "O", "Zn", "O", "Mg", "O", "Zn", "O", "Zn", "O", "Mg", "O", "Mg", "O"], "positions_A": [[-0.0, 1.859, 1.273], [-0.001, 1.875, 3.236], [1.592, 0.927, 3.885], [1.6, 0.936, 0.635], [-0.007, 1.887, 6.487], [-0.001, 1.86, 8.468], [1.623, 0.932, 9.034], [1.607, 0.928, 5.867], [-1.624, 4.67, 1.278], [-1.612, 4.655, 3.258], [-0.004, 3.725, 3.863], [0.001, 3.725, 0.681], [-1.602, 4.637, 6.473], [-1.619, 4.659, 8.451], [0.014, 3.743, 9.061], [0.013, 3.732, 5.825], [3.223, 1.845, 1.281], [3.222, 1.852, 3.261], [4.857, 0.939, 3.881], [4.85, 0.937, 0.642], [3.234, 1.864, 6.471], [3.229, 1.864, 8.451], [4.833, 0.931, 9.043], [4.849, 0.925, 5.863], [1.619, 4.674, 1.29], [1.608, 4.658, 3.273], [3.232, 3.724, 3.872], [3.222, 3.72, 0.648], [1.612, 4.656, 6.459], [1.63, 4.667, 8.423], [3.227, 3.722, 9.046], [3.223, 3.728, 5.857]]}}, "second_layer": {"material": "Cd0.0625Zn0.9375O", "cell": "one special quasirandom structure of 32 atoms", "unstrained_a_by_Vegards_law_A": 3.251, "mean_strain_in_plane_percent": -0.71, "strain_along_growth_axis_percent": 0.66, "mean_tensile_stress_in_plane_GPa": -1.5, "mean_bond_lengths_A": {"Cd–O": 2.152, "Zn–O": 1.969}, "band_gap_eV": {"HSE06": 2.305, "HSE06 with spin–orbit coupling": 2.286}, "HSE06_valleys_above_conduction_edge_eV": {"Γ": [0.0], "U": [4.78, 4.78, 4.78], "M": [5.29, 5.29, 5.29], "K": [6.65]}, "r2SCAN_splitting_of_top_two_valence_bands_by_strain_and_the_cells_low_symmetry_eV": 0.032, "structure_before_relaxing": {"cell_A": [[6.456, 0.0, 0.0], [-3.228, 5.591, 0.0], [0.0, 0.0, 10.551]], "symbols": ["Cd", "O", "Zn", "O", "Zn", "O", "Zn", "O", "Zn", "O", "Zn", "O", "Zn", "O", "Zn", "O", "Zn", "O", "Zn", "O", "Zn", "O", "Zn", "O", "Zn", "O", "Zn", "O", "Zn", "O", "Zn", "O"], "positions_A": [[0.0, 1.864, 1.319], [0.0, 1.864, 3.297], [1.614, 0.932, 3.957], [1.614, 0.932, 0.659], [0.0, 1.864, 6.594], [0.0, 1.864, 8.573], [1.614, 0.932, 9.232], [1.614, 0.932, 5.935], [-1.614, 4.659, 1.319], [-1.614, 4.659, 3.297], [0.0, 3.727, 3.957], [0.0, 3.727, 0.659], [-1.614, 4.659, 6.594], [-1.614, 4.659, 8.573], [0.0, 3.727, 9.232], [0.0, 3.727, 5.935], [3.228, 1.864, 1.319], [3.228, 1.864, 3.297], [4.842, 0.932, 3.957], [4.842, 0.932, 0.659], [3.228, 1.864, 6.594], [3.228, 1.864, 8.573], [4.842, 0.932, 9.232], [4.842, 0.932, 5.935], [1.614, 4.659, 1.319], [1.614, 4.659, 3.297], [3.228, 3.727, 3.957], [3.228, 3.727, 0.659], [1.614, 4.659, 6.594], [1.614, 4.659, 8.573], [3.228, 3.727, 9.232], [3.228, 3.727, 5.935]]}, "structure_after_relaxing": {"cell_A": [[6.456, 0.0, 0.0], [-3.228, 5.591, 0.0], [0.0, 0.0, 10.575]], "symbols": ["Cd", "O", "Zn", "O", "Zn", "O", "Zn", "O", "Zn", "O", "Zn", "O", "Zn", "O", "Zn", "O", "Zn", "O", "Zn", "O", "Zn", "O", "Zn", "O", "Zn", "O", "Zn", "O", "Zn", "O", "Zn", "O"], "positions_A": [[0.0, 1.864, 1.391], [-0.0, 1.864, 3.557], [1.648, 0.912, 4.021], [1.72, 0.871, 0.573], [0.0, 1.864, 6.591], [0.0, 1.864, 8.579], [1.625, 0.925, 9.192], [1.628, 0.924, 5.988], [-1.607, 4.663, 1.307], [-1.607, 4.663, 3.295], [-0.0, 3.767, 4.021], [0.0, 3.849, 0.573], [-1.633, 4.649, 6.613], [-1.634, 4.647, 8.575], [-0.0, 3.74, 9.192], [-0.0, 3.743, 5.988], [3.228, 1.855, 1.307], [3.228, 1.856, 3.295], [4.807, 0.912, 4.021], [4.736, 0.871, 0.573], [3.228, 1.885, 6.613], [3.228, 1.887, 8.575], [4.831, 0.925, 9.192], [4.828, 0.924, 5.988], [1.607, 4.663, 1.307], [1.607, 4.663, 3.295], [3.228, 3.727, 3.936], [3.228, 3.727, 0.684], [1.633, 4.648, 6.614], [1.634, 4.647, 8.575], [3.228, 3.727, 9.277], [3.228, 3.727, 5.912]]}}, "superlattice_before_relaxing": {"cell_A": [[6.456, 0.0, 0.0], [-3.228, 5.591, 0.0], [0.0, 0.0, 31.416]], "symbols": ["Mg", "O", "Zn", "O", "Zn", "O", "Mg", "O", "Zn", "O", "Mg", "O", "Zn", "O", "Zn", "O", "Zn", "O", "Zn", "O", "Zn", "O", "Mg", "O", "Zn", "O", "Zn", "O", "Mg", "O", "Mg", "O", "Mg", "O", "Zn", "O", "Zn", "O", "Mg", "O", "Zn", "O", "Zn", "O", "Zn", "O", "Zn", "O", "Cd", "O", "Zn", "O", "Zn", "O", "Zn", "O", "Zn", "O", "Zn", "O", "Zn", "O", "Zn", "O", "Zn", "O", "Zn", "O", "Zn", "O", "Zn", "O", "Zn", "O", "Zn", "O", "Zn", "O", "Zn", "O", "Cd", "O", "Zn", "O", "Zn", "O", "Zn", "O", "Zn", "O", "Zn", "O", "Zn", "O", "Zn", "O"], "positions_A": [[-0.0, 1.859, 1.273], [-0.001, 1.875, 3.236], [1.592, 0.927, 3.885], [1.6, 0.936, 0.635], [-0.007, 1.887, 6.487], [-0.001, 1.86, 8.468], [1.623, 0.932, 9.034], [1.607, 0.928, 5.867], [-1.624, 4.67, 1.278], [-1.612, 4.655, 3.258], [-0.004, 3.725, 3.863], [0.001, 3.725, 0.681], [-1.602, 4.637, 6.473], [-1.619, 4.659, 8.451], [0.014, 3.743, 9.061], [0.013, 3.732, 5.825], [3.223, 1.845, 1.281], [3.222, 1.852, 3.261], [4.857, 0.939, 3.881], [4.85, 0.937, 0.642], [3.234, 1.864, 6.471], [3.229, 1.864, 8.451], [4.833, 0.931, 9.043], [4.849, 0.925, 5.863], [1.619, 4.674, 1.29], [1.608, 4.658, 3.273], [3.232, 3.724, 3.872], [3.222, 3.72, 0.648], [1.612, 4.656, 6.459], [1.63, 4.667, 8.423], [3.227, 3.722, 9.046], [3.223, 3.728, 5.857], [-0.0, 1.859, 11.642], [-0.001, 1.875, 13.605], [1.592, 0.927, 14.254], [1.6, 0.936, 11.004], [-1.624, 4.67, 11.647], [-1.612, 4.655, 13.627], [-0.004, 3.725, 14.232], [0.001, 3.725, 11.05], [3.223, 1.845, 11.65], [3.222, 1.852, 13.63], [4.857, 0.939, 14.25], [4.85, 0.937, 11.011], [1.619, 4.674, 11.659], [1.608, 4.658, 13.642], [3.232, 3.724, 14.241], [3.222, 3.72, 11.017], [0.0, 1.864, 16.945], [-0.0, 1.864, 19.11], [1.648, 0.912, 19.574], [1.72, 0.871, 16.127], [0.0, 1.864, 22.145], [0.0, 1.864, 24.133], [1.625, 0.925, 24.746], [1.628, 0.924, 21.542], [-1.607, 4.663, 16.861], [-1.607, 4.663, 18.849], [-0.0, 3.767, 19.574], [0.0, 3.849, 16.127], [-1.633, 4.649, 22.167], [-1.634, 4.647, 24.129], [-0.0, 3.74, 24.746], [-0.0, 3.743, 21.542], [3.228, 1.855, 16.861], [3.228, 1.856, 18.849], [4.807, 0.912, 19.574], [4.736, 0.871, 16.127], [3.228, 1.885, 22.167], [3.228, 1.887, 24.129], [4.831, 0.925, 24.746], [4.828, 0.924, 21.542], [1.607, 4.663, 16.861], [1.607, 4.663, 18.849], [3.228, 3.727, 19.49], [3.228, 3.727, 16.237], [1.633, 4.648, 22.167], [1.634, 4.647, 24.129], [3.228, 3.727, 24.83], [3.228, 3.727, 21.465], [0.0, 1.864, 27.52], [-0.0, 1.864, 29.685], [1.648, 0.912, 30.149], [1.72, 0.871, 26.702], [-1.607, 4.663, 27.436], [-1.607, 4.663, 29.424], [-0.0, 3.767, 30.149], [0.0, 3.849, 26.702], [3.228, 1.855, 27.436], [3.228, 1.856, 29.424], [4.807, 0.912, 30.149], [4.736, 0.871, 26.702], [1.607, 4.663, 27.436], [1.607, 4.663, 29.424], [3.228, 3.727, 30.065], [3.228, 3.727, 26.812]]}, "superlattice_after_relaxing": {"cell_A": [[6.456, 0.0, 0.0], [-3.228, 5.591, 0.0], [0.0, 0.0, 31.416]], "symbols": ["Mg", "O", "Zn", "O", "Zn", "O", "Mg", "O", "Zn", "O", "Mg", "O", "Zn", "O", "Zn", "O", "Zn", "O", "Zn", "O", "Zn", "O", "Mg", "O", "Zn", "O", "Zn", "O", "Mg", "O", "Mg", "O", "Mg", "O", "Zn", "O", "Zn", "O", "Mg", "O", "Zn", "O", "Zn", "O", "Zn", "O", "Zn", "O", "Cd", "O", "Zn", "O", "Zn", "O", "Zn", "O", "Zn", "O", "Zn", "O", "Zn", "O", "Zn", "O", "Zn", "O", "Zn", "O", "Zn", "O", "Zn", "O", "Zn", "O", "Zn", "O", "Zn", "O", "Zn", "O", "Cd", "O", "Zn", "O", "Zn", "O", "Zn", "O", "Zn", "O", "Zn", "O", "Zn", "O", "Zn", "O"], "positions_A": [[-0.011, 1.835, 1.229], [-0.003, 1.867, 3.199], [1.588, 0.925, 3.871], [1.611, 0.905, 0.673], [0.001, 1.881, 6.488], [0.015, 1.858, 8.458], [1.642, 0.938, 9.034], [1.616, 0.93, 5.848], [-1.636, 4.638, 1.294], [-1.616, 4.641, 3.263], [-0.012, 3.704, 3.861], [-0.01, 3.714, 0.689], [-1.588, 4.644, 6.473], [-1.602, 4.668, 8.444], [0.029, 3.742, 9.062], [0.02, 3.727, 5.815], [3.215, 1.844, 1.296], [3.225, 1.854, 3.265], [4.863, 0.93, 3.871], [4.821, 0.902, 0.678], [3.246, 1.857, 6.47], [3.246, 1.865, 8.443], [4.847, 0.934, 9.041], [4.859, 0.918, 5.849], [1.612, 4.636, 1.309], [1.604, 4.638, 3.281], [3.23, 3.718, 3.903], [3.214, 3.705, 0.623], [1.611, 4.654, 6.459], [1.642, 4.674, 8.412], [3.242, 3.726, 9.021], [3.228, 3.731, 5.873], [0.018, 1.869, 11.652], [0.017, 1.907, 13.613], [1.632, 0.95, 14.213], [1.617, 0.959, 10.993], [-1.607, 4.686, 11.625], [-1.601, 4.675, 13.596], [0.014, 3.772, 14.213], [0.02, 3.729, 11.041], [3.247, 1.876, 11.627], [3.244, 1.904, 13.597], [4.858, 0.952, 14.215], [4.875, 0.954, 10.999], [1.645, 4.682, 11.637], [1.633, 4.675, 13.604], [3.245, 3.763, 14.258], [3.245, 3.741, 10.976], [0.009, 1.888, 16.972], [-0.004, 1.872, 19.137], [1.646, 0.92, 19.582], [1.729, 0.889, 16.173], [-0.011, 1.861, 22.148], [-0.015, 1.854, 24.141], [1.608, 0.914, 24.745], [1.617, 0.924, 21.553], [-1.597, 4.676, 16.886], [-1.61, 4.67, 18.875], [-0.003, 3.776, 19.587], [0.007, 3.868, 16.151], [-1.64, 4.649, 22.167], [-1.65, 4.639, 24.134], [-0.017, 3.73, 24.743], [-0.008, 3.741, 21.557], [3.235, 1.887, 16.88], [3.225, 1.868, 18.872], [4.802, 0.919, 19.581], [4.744, 0.891, 16.173], [3.218, 1.882, 22.169], [3.212, 1.876, 24.136], [4.816, 0.916, 24.745], [4.818, 0.923, 21.553], [1.613, 4.677, 16.883], [1.605, 4.67, 18.873], [3.224, 3.737, 19.506], [3.236, 3.753, 16.254], [1.623, 4.648, 22.17], [1.617, 4.639, 24.136], [3.212, 3.717, 24.823], [3.219, 3.727, 21.482], [-0.016, 1.85, 27.524], [-0.016, 1.847, 29.699], [1.644, 0.891, 30.121], [1.7, 0.856, 26.707], [-1.627, 4.645, 27.426], [-1.625, 4.642, 29.417], [-0.013, 3.76, 30.135], [-0.017, 3.832, 26.704], [3.212, 1.843, 27.423], [3.215, 1.844, 29.413], [4.783, 0.887, 30.125], [4.723, 0.857, 26.706], [1.591, 4.646, 27.425], [1.596, 4.642, 29.415], [3.212, 3.709, 30.061], [3.211, 3.713, 26.809]]}, "run_times": ["r²SCAN+rVV10 relaxation of a strained layer in VASP, 2 runs (32 atoms): 1,999 to 2,335 s each on 16 vCPUs (AMD EPYC, Intel Xeon).", "r²SCAN and HSE06 levels of a strained layer in VASP, 2 runs (32 atoms): 2,542 to 5,676 s each on 16 vCPUs (AMD EPYC, Intel Xeon).", "r²SCAN levels of a strained layer, without and with spin–orbit coupling, in VASP, 2 runs (32 atoms): 695 to 1,277 s each on 16 vCPUs (AMD EPYC).", "r²SCAN relaxation of the superlattice in VASP, 2 runs (96 atoms): 3,009 to 3,383 s each on 60 vCPUs (AMD EPYC)."]}